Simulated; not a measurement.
{"formula": "C12H8CdN8", "space_group": "C2/c", "property": "refractive index and optical absorption", "method": {"name": "r²SCAN+rVV10 by independent particles, moved to HSE06's gap, without excitons, local fields, phonons or spin–orbit coupling", "program": "dft", "known_error": "In our tests on 54 crystals with direct gaps over 1.2 eV, it missed the refractive index measured below the gap by 3% on average, while Abbe numbers were about a quarter too high, and absorption near the edge was often only half the measured."}, "notes": ["Local fields would lower the index and the absorption most for light polarised perpendicular to its chains.", "The onsets share the error of HSE06's gap. In our tests on 150 semiconductors to which it gave 1 to 4 eV, HSE06 missed the measured gap by 0.3 eV on average, and was up to about 1 eV too narrow in ionic ones.", "Coordinates of k are in the reciprocal axes of the conventional cell.", "The remaining notes are on the crystal's structure and ground state.", "r²SCAN makes azides too stable beside N₂. So an azide can seem stable though the real one would release energy by giving off N₂.", "The gap in r²SCAN+rVV10 is typically 20 to 30% too narrow, by our tests."], "caution": "The crystal's structure or ground state is in some doubt; see the notes after the results.", "structure": {"cell": {"a": 20.276, "b": 9.549, "c": 6.566, "beta": 108.26}, "sites": [["Cd", "4e", 0, 0.0979, 0.25], ["C", "8f", 0.0352, 0.3191, 0.7892], ["C", "8f", 0.0373, 0.4236, 0.2954], ["C", "8f", 0.0733, 0.5528, 0.3357], ["C", "8f", 0.1389, 0.2987, 0.428], ["C", "8f", 0.146, 0.5484, 0.4238], ["C", "8f", 0.1788, 0.4208, 0.4714], ["N", "8f", 0.0736, 0.0052, 0.068], ["N", "8f", 0.0704, 0.2996, 0.3403], ["N", "8f", 0.1289, 0.9489, 0.571], ["N", "8f", 0.1819, 0.0951, 0.0704], ["H", "8f", 0.064, 0.2217, 0.8172], ["H", "8f", 0.1631, 0.1966, 0.467], ["H", "8f", 0.1753, 0.3545, -0.044], ["H", "8f", 0.2345, 0.415, 0.5449]], "relaxed_in": "r²SCAN+rVV10", "starting_structure": "a measured one from the Crystallography Open Database"}, "values": {"refractive_index_at_long_wavelengths": 1.96, "electronic_permittivity": 3.82, "refractive_index_at_589_nm": 2.04, "refractive_index_at_589_nm_by_polarisation": {"along c": 1.61, "along b": 2.0, "perpendicular to the bc plane": 2.43}, "birefringence_at_long_wavelengths": 0.702, "birefringence_at_589_nm": 0.816, "abbe_number": 14, "onset_of_direct_absorption_at_1_per_μm_eV": 3.34, "onset_above_band_gap_eV": 0.03, "onset_of_direct_absorption_at_10_per_μm_eV": 3.89, "direct_absorption_at_589_nm_per_μm": 0, "efficiency_of_an_ideal_solar_cell_0.5_μm_thick_by_direct_absorption_percent": 1.5}, "ground_state": {"method": "r²SCAN+rVV10", "program": "dft", "energy_above_hull_meV_per_atom": 262, "magnetic_order": "none"}, "notes_on_the_results": {"notes": ["Every transition is moved up by 0.85 eV, which makes the least direct gap 3.34 eV, as in HSE06. That is also its band gap, to within 0.02 eV.", "The transition across r²SCAN+rVV10's least direct gap, at a point near k = (0, 0.52, 0), is weak: its Kane energy 2|p|²/m is 0.06 eV, as a mean over polarisations. The first transition at that point whose mean Kane energy is 1 eV or more lies 0.73 eV higher.", "Some polarisation reaches 1 per μm at 3.34 eV, and at 3.81 eV all of them do, a spread of 0.47 eV. The first polarisation lies perpendicular to the bc plane and the last at 3° from c, 86° apart. In between, the strongest absorption falls back to 1.1 per μm, at 3.51 eV.", "Up to 10 eV, the mean ε₂, smoothed, has 5 peaks, of which the lowest in energy and the most prominent are 4.7 at 4.2 eV, 5.5 at 5.4 eV, 5.2 at 6.6 eV and 2.4 at 8.1 eV.", "The remaining notes are on the crystal's structure and ground state.", "The crystal's relaxation moved far from the starting structure.", "Its volume ends 8% smaller and its cell's b ends 7% shorter than in the measured structure from which it began. The calculation leaves out thermal and zero-point expansion."]}, "run_times": {"this_property": ["HSE06 single point with band energies (58 atoms, 16 k-points, bands at 4 k-points): 48 s on 32 vCPUs (AMD EPYC).", "r²SCAN+rVV10 single point with independent-particle optics, 2 runs (58 atoms, 24 k-points): 35 s (1 k-point for the optics, 76 empty bands) and 9.3 min (144 empty bands) on 16 vCPUs (AMD EPYC).", "Together these used 3.1 vCPU-hours."]}}